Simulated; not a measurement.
{"formula": "NaPdPu2S4", "space_group": "Cmcm", "property": "electric field gradients and quadrupole couplings", "method": {"name": "r²SCAN", "program": "dft", "known_error": "In our tests on 74 crystals, none a known magnet or with a U, 83 quadrupole couplings lay typically 10% from the measured ones, but small ones can be far off, and in four salts with nearly degenerate d orbitals Fe's Mössbauer splittings were mostly 1.6 to 3 times too large."}, "notes": ["The gradients are for atoms at rest. Vzz is the tensor's principal value of largest size. A coupling is the size of eQVzz/h, for the isotope's tabulated quadrupole moment Q (Stone, IAEA, INDC(NDS)-0833, 2021). A site's number counts its element's sites in the structure's order.", "Spin–orbit coupling is left out, which can move the gradients at and beside Pu. In our tests it moved some heavy elements' by next to nothing, and Bi's in Bi₂Se₃ by over half.", "The gradients are those of the magnetic state, whose order, uneven filling of the orbitals or slight distortion can give a site a gradient or an asymmetry that the structure's symmetry forbids. Where it makes a site's atoms differ, the largest is given. An NQR line leaves out the hyperfine field of that order, which would split it.", "The remaining notes are on the crystal's structure and ground state.", "A partly filled 5f shell has several states in r²SCAN, and a calculation can end in one that is up to 0.1 eV per atom above the lowest, with another gap and another ranking of the magnetic orders. In our tests, r²SCAN's volumes for metals with moments on plutonium ran from 6% too small to 10% too large.", "The ground state's moments on plutonium are the spins alone, without the orbital moments that spin–orbit coupling brings. The real moments on plutonium, and their order, may be quite different, and in many such metals they vanish.", "DFT can miss strong correlation in the 5f bands of plutonium, so the real states at the Fermi level may be quite different.", "r²SCAN can give a metal moments that are too large, or that the real one lacks, and can choose the wrong order."], "caution": "Some of these results are doubtful; see the notes after them.", "values": {"sites": {"Na": {"Vzz_1e21_V_per_m2": 0.32, "asymmetry": 0.37, "Vzz_axis": "along c", "isotope": "23Na", "quadrupole_coupling_size_MHz": 0.798, "highest_NQR_line_MHz": 0.408}, "Pd": {"Vzz_1e21_V_per_m2": null}, "Pu": {"Vzz_1e21_V_per_m2": null}, "S1": {"Vzz_1e21_V_per_m2": -1.54, "asymmetry": 0.49, "isotope": "33S", "quadrupole_coupling_size_MHz": 2.59, "highest_NQR_line_MHz": 1.34}, "S2": {"Vzz_1e21_V_per_m2": 6.41, "asymmetry": 0.76, "isotope": "33S", "quadrupole_coupling_size_MHz": 10.8, "highest_NQR_line_MHz": 5.88}, "S3": {"Vzz_1e21_V_per_m2": 4.45, "asymmetry": 0.18, "isotope": "33S", "quadrupole_coupling_size_MHz": 7.47, "highest_NQR_line_MHz": 3.75}}}, "structure": {"cell": {"a": 3.952, "b": 13.382, "c": 13.798}, "sites": [["Na", "4c", 0, 0.1161, 0.25], ["Pd", "4c", 0, 0.8442, 0.25], ["Pu", "8f", 0, 0.367, 0.0672], ["S", "4a", 0, 0, 0], ["S", "4c", 0, 0.4503, 0.25], ["S", "8f", 0, 0.2705, 0.6105]], "relaxed_in": "r²SCAN", "starting_structure": "a calculated one from the Alexandria database"}, "ground_state": {"method": "r²SCAN", "program": "dft", "energy_above_hull_meV_per_atom": 78, "magnetic_order": "ferrimagnetic"}, "notes_on_the_results": {"notes": ["In 10²¹ V/m², Vzz comes out as −0.76 (asymmetry 0.96) at Pd. That isn't given as a value, since it's what is left of large parts that cancel, on which our codes have disagreed.", "In 10²¹ V/m², Vzz comes out as −15.0 (asymmetry 0.78) at Pu. That isn't given as a value, since the f shell may be partly filled, and this calculation can't be relied on for which of its orbitals are filled.", "At S1, S2 and S3, a coarser mesh of k-points may change the gradient by up to a quarter, or by 0.04 × 10²¹ V/m² where it is small.", "Where the asymmetry is near 1, Vzz's sign and axis say little."]}, "run_times": {"this_property": ["r²SCAN single point with electric field gradients (16 atoms, 576 k-points, spin-polarised): 7.6 min on 32 vCPUs (Intel Xeon).", "r²SCAN single point with electric field gradients (16 atoms, 324 k-points, spin-polarised): 1.9 min on 16 vCPUs (AMD EPYC).", "Together these used 4.6 vCPU-hours."]}}